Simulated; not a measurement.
{"formula": "La2Pt3", "space_group": "Fdd2", "property": "optical response and colour of a metal", "method": {"name": "r²SCAN", "program": "dft", "known_error": "In our tests on 21 metals, its reflectance near 633 nm missed the measured one by 4 percentage points in the median, but by 19 to 28 in copper, TiN and AuAl₂, and in an earlier test by 38 in VN."}, "notes": ["The spectrum is that of independent particles, without local fields or spin–orbit coupling. The free electrons' damping isn't calculated, but taken as 0.1 eV. The transitions between bands are smeared by 0.1 eV, and their lifetimes, which would smooth peaks and dips, are left out.", "A reflectance is a flat surface's at normal incidence, and the colour is that of its mirror reflection in daylight. They and ε are means over polarisations. The film is free-standing and has that mean ε, and the sunlight is AM1.5G. The sphere is far smaller than the wavelength, and a value for a range is a mean over photon energy.", "r²SCAN misplaces the f levels of La, so the transitions from or to them are unreliable.", "The lowest plasmon is taken as the first energy at which ε₁ rises through zero with an ε₂ under 2, or under 5 if that zero is sharp. The strongest peak of energy loss can lie far higher. Over 8 eV ε₁ often grazes zero, so the plasmon can be many eV wide, and another zero could have counted. Its energy hasn't been tested against measurement."], "values": {"unscreened_plasma_energy_of_free_electrons_eV": 2.23, "least_unscreened_plasma_energy_over_polarisations_eV": 2.1, "polarisation_of_plasmon_and_onset": "along a", "lowest_plasmon_eV": 11.77, "interband_onset_eV": null, "reflectance_percent": {"450 nm": 52, "550 nm": 51, "633 nm": 52, "650 nm": 52}, "permittivity_at_633_nm": {"ε1": 2.7, "ε2": 20}, "interband_ε2": {"0.5 eV": 81, "0.75 eV": 50, "1 eV": 37, "1.25 eV": 33, "1.5 eV": 24, "2 eV": 19, "3 eV": 15, "5 eV": 10}, "colour_CIELAB": {"L*": 77, "a*": 0, "b*": -1, "C*": 1}, "sunlight_absorbed_by_an_opaque_piece_percent": 44, "daylight_through_a_10_nm_film_percent": 23, "width_of_hyperbolic_range_eV": 0.0, "absorption_of_a_small_sphere_in_water_um2_per_um3": {"400 to 700 nm": 14, "700 to 1350 nm": 5.1}, "mean_interband_ε2_from_800_to_2500_nm": 42}, "structure": {"cell": {"a": 9.715, "b": 15.923, "c": 5.792}, "sites": [["La", "16b", 0.0773, 0.2009, 0], ["Pt", "8a", 0, 0, 0.1636], ["Pt", "16b", 0.0655, 0.1228, 0.5063]], "relaxed_in": "r²SCAN", "starting_structure": "a calculated one from the Alexandria database"}, "ground_state": {"method": "r²SCAN", "program": "dft", "energy_above_hull_meV_per_atom": 47, "magnetic_order": "none"}, "notes_on_the_results": {"notes": ["The free electrons' plasma energy is 2.23 eV (2.4 along a, 2.2 along b and 2.1 along c). The plasmon is given for light polarised along a, where the crystal conducts best. That polarisation's ε₁ first rises through zero at 0.24 eV, but with an ε₂ of 155 that is too damped to count as a plasmon. The lowest zero that is sharp, or has little loss, is the plasmon at 11.77 eV.", "For light polarised along a, the ε₂ of the transitions between bands is already over 1 at 0.3 eV, the lowest energy that is looked at, so no onset is given. A clear window, in which it stays under 1 just above the plasmon, is looked for only where the plasmon lies under 5 eV.", "At 633 nm, depending on the polarisation, it reflects 55% along a, 52% along b and 49% along c, a contrast of 6 points.", "The absorption of a small sphere of it in water has no strong, clear peak between 0.5 and 5 eV, but rises to 52 μm² per μm³ by 5 eV. The sphere's plasmon needs ε₁ near −3.5 and a small ε₂.", "From 0.51 eV to 1.85 eV, ε₁ is negative for one polarisation and positive for another, and that is the widest of several such stretches. But to count as hyperbolic it has to be larger in size than ε₂ in both, and no such range is 0.05 eV wide. Within that stretch it comes nearest at 1.56 eV, where ε is 1.5 + 23i along a, −6.5 + 25i along b and 4.8 + 18i along c.", "The remaining notes are on the crystal's structure and ground state.", "Another structure of this formula, one from Alexandria in space group Immm, lies 11 meV per atom below the crystal."]}, "run_times": {"this_property": ["r²SCAN single point with independent-particle optics (10 atoms, 288 k-points, 144-point k-mesh for the optics, 219 bands, k·p interpolation between the k-points): 4.4 min on 4 vCPUs (Intel Xeon)."]}}